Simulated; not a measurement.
{"formula": "NaCoO2", "space_group": "P6_3/mmc", "property": "infrared spectrum", "method": {"name": "r²SCAN+U (U = 2.3 eV on Co), from the harmonic vibrations at Γ and the Born charges", "program": "dft", "known_error": "In our tests of r²SCAN on 200 measured infrared and Raman lines of 41 crystals, half of the frequencies were within 1.6% and nine in ten within 7%, soft ones worst, but no intensity was compared with a measurement."}, "notes": ["By symmetry, the optical modes are A1g + E1g + 2E2g, seen in Raman spectra alone; 2A2u + 2E1u, seen in infrared spectra alone; and 2B1g + 2B2u + 2E2u, seen in neither.", "Only a few kinds of bond are examined in naming a mode's motion, so it may also stretch others.", "The lines are at their harmonic, transverse frequencies. Stability away from Γ wasn't calculated. Intensities are areas, averaged over directions and for a mole of the formula as it's written. A relative one has the largest as 100, and is null where symmetry forbids the line. Brackets give the direction of the field that is absorbed. Only the main shares of the kinetic energy are given.", "The remaining notes are on the crystal's structure and ground state.", "A real form can lie above another if it is made at high pressure or temperature. DFT can also misrank two forms, as r²SCAN puts rutile above anatase, and hcp Co above bcc.", "In a compound of low-spin Fe, Co or Ni without moments, the gap in r²SCAN+U can be too wide as well as too narrow."], "structure": {"cell": {"a": 2.874, "c": 10.458}, "sites": [["Na", "2c", "1/3", "2/3", 0.25], ["Co", "2a", 0, 0, 0], ["O", "4f", "1/3", "2/3", 0.5951]], "relaxed_in": "r²SCAN+U (U = 2.3 eV on Co)", "starting_structure": "a calculated one from the Materials Project"}, "values": {"infrared_active_lines": 4, "strongest_line_cm-1": 554, "its_intensity_km_per_mol": 1292, "total_intensity_km_per_mol": 1602, "highest_polar_longitudinal_frequency_cm-1": 680, "lines": [{"frequency_cm-1": 85, "symmetry": "E2u", "relative_intensity": null, "raman_active": false, "kinetic_energy": "Co 68%, O 32%"}, {"frequency_cm-1": 172, "symmetry": "E2g", "relative_intensity": null, "raman_active": true, "kinetic_energy": "Na 99%"}, {"frequency_cm-1": 173, "symmetry": "B2u", "relative_intensity": null, "raman_active": false, "kinetic_energy": "Co 71%, O 29%"}, {"frequency_cm-1": 197, "symmetry": "E1u (⊥ c)", "relative_intensity": 3, "raman_active": false, "kinetic_energy": "Na 79%, Co 17%"}, {"frequency_cm-1": 307, "symmetry": "B1g", "relative_intensity": null, "raman_active": false, "kinetic_energy": "Na 92%"}, {"frequency_cm-1": 308, "symmetry": "A2u (∥ c)", "relative_intensity": 9, "raman_active": false, "kinetic_energy": "Na 80%"}, {"frequency_cm-1": 501, "symmetry": "E1g", "relative_intensity": null, "raman_active": true, "kinetic_energy": "O 100%", "motion": "stretches Co–O"}, {"frequency_cm-1": 506, "symmetry": "E2g", "relative_intensity": null, "raman_active": true, "kinetic_energy": "O 99%", "motion": "stretches Co–O"}, {"frequency_cm-1": 550, "symmetry": "E2u", "relative_intensity": null, "raman_active": false, "kinetic_energy": "O 68%, Co 32%", "motion": "stretches Co–O"}, {"frequency_cm-1": 554, "symmetry": "E1u (⊥ c)", "relative_intensity": 100, "raman_active": false, "kinetic_energy": "O 68%, Co 31%", "motion": "stretches Co–O"}, {"frequency_cm-1": 606, "symmetry": "A1g", "relative_intensity": null, "raman_active": true, "kinetic_energy": "O 100%"}, {"frequency_cm-1": 613, "symmetry": "A2u (∥ c)", "relative_intensity": 12, "raman_active": false, "kinetic_energy": "O 65%, Co 35%", "motion": "stretches Co–O"}, {"frequency_cm-1": 619, "symmetry": "B1g", "relative_intensity": null, "raman_active": false, "kinetic_energy": "O 92%"}, {"frequency_cm-1": 667, "symmetry": "B2u", "relative_intensity": null, "raman_active": false, "kinetic_energy": "O 71%, Co 29%", "motion": "stretches Co–O"}]}, "ground_state": {"method": "r²SCAN+U", "program": "dft", "energy_above_hull_meV_per_atom": 13, "magnetic_order": "none"}, "notes_on_the_results": {"notes": ["The Born charges, as means over directions and each element's atoms, are 1.13 for Na, 2.28 for Co and −1.71 for O. A line's dipole needn't follow from the mean Born charges, since their principal values run from 0.95 to 1.51 for Na, from 0.80 to 3.01 for Co and from −1.98 to −1.16 for O.", "The remaining notes are on the crystal's structure and ground state.", "The crystal lies 13 meV per atom above another structure of this formula, one from the Materials Project in space group R-3m."]}, "run_times": {"this_property": ["r²SCAN+U DFPT Γ-point phonons, permittivity and Born charges with their ground state (8 atoms, 300 k-points, further k-points of its own for the field's response): 30 s on 16 vCPUs (Intel Xeon)."]}}